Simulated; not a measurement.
{"formula": "LaYGa6", "space_group": "P4/mmm", "property": "relaxed structure and formation energy", "method": {"name": "r²SCAN", "program": "dft", "known_error": "On alloys and other crystals with few anions or none in our tests, it missed measured formation enthalpies by 0.05 eV per atom and volumes by 1.5% on average. Its competing phases and elements may have used any of our builds. Put on one zero, their energies agreed within 0.13 meV per atom in nine of ten, but about one magnetic run in fifty ended in another state."}, "notes": ["A learned potential took the relaxation's first steps, and DFT finished it. No distortion of lower symmetry was looked for, except any that an order of spins or orbitals brings, so the crystal may be unstable against one.", "The hull is built from a list of measured and predicted phases of these elements, in the same method. Most of those were relaxed by a learned potential and then loosely by DFT, which in a few left the potential's cell as it was.", "In our tests the cohesive energies of 22 transition metals missed by 0.4 eV per atom on average, and a compound carries its elements' errors in proportion.", "The states at the Fermi level are averaged over about 0.1 eV.", "A label such as Ga1 counts that element's sites, in the structure's order.", "The formation energy is relative to double hcp La, hcp Y (ferromagnetic in r²SCAN, unlike the real metal; the moments lower that metal by about 40 meV per Y atom) and α-Ga."], "structure": {"cell": {"a": 4.354, "c": 8.689}, "sites": [["La", "1a", 0, 0, 0], ["Y", "1b", 0, 0, 0.5], ["Ga", "1c", 0.5, 0.5, 0], ["Ga", "1d", 0.5, 0.5, 0.5], ["Ga", "4i", 0, 0.5, 0.2593]], "relaxed_in": "r²SCAN", "before_relaxation": {"source": "a guess, made by putting other elements into another crystal's structure, and relaxing or resizing it with learned potentials", "space_group": "P4/mmm", "cell": {"a": 4.357, "c": 8.681}, "sites": [["La", "1a", 0, 0, 0], ["Y", "1b", 0, 0, 0.5], ["Ga", "1c", 0.5, 0.5, 0], ["Ga", "1d", 0.5, 0.5, 0.5], ["Ga", "4i", 0, 0.5, 0.2572]]}}, "values": {"formation_energy_eV_per_atom": -0.497, "energy_above_hull_meV_per_atom": 143, "cohesive_energy_eV_per_atom": 3.63, "band_gap_eV": 0.0, "states_at_fermi_level_per_eV_per_atom": 0.49, "unenhanced_sommerfeld_coefficient_mJ_per_K2_per_mol_of_atoms": 1.14, "density_g_per_cm3": 6.51, "volume_Å3_per_atom": 20.59, "magnetic_order": "none", "dimensions_of_bonding": 3, "is_polar": false, "nearest_neighbours_Å": {"Ga–Ga": 3.02, "Y–Ga": 3.02, "La–Ga": 3.08}, "neighbours": {"La": "12 Ga (4 at 3.08 and 8 at 3.13 Å) [cuboctahedron]", "Y": "12 Ga (8 at 3.02 and 4 at 3.08 Å) [cuboctahedron]", "Ga1": "4 La at 3.08 Å and 8 Ga at 3.13 Å [cuboctahedron]", "Ga2": "8 Ga at 3.02 Å and 4 Y at 3.08 Å [cuboctahedron]", "Ga3": "2 Y at 3.02 Å, 8 Ga (2 at 3.02, 4 at 3.08 and 2 at 3.13 Å) and 2 La at 3.13 Å [cuboctahedron]"}, "lowest_mixture_of_other_formulas": [{"formula": "YGa2", "space_group": "P6/mmm", "share_of_atoms": 0.375, "formation_energy_eV_per_atom": -0.773, "structure_is_from": "the Materials Project"}, {"formula": "LaGa3", "space_group": "C2/m", "share_of_atoms": 0.333, "formation_energy_eV_per_atom": -0.682, "structure_is_by_analogy": true}, {"formula": "LaGa6", "space_group": "C2/m", "share_of_atoms": 0.292, "formation_energy_eV_per_atom": -0.419, "structure_is_from": "our own calculations"}], "energy_above_that_mixture_meV_per_atom": 143}, "notes_on_the_results": {"notes": ["Another structure of this formula, one from OQMD in space group P-6m2, lies 108 meV per atom below the crystal. That structure has a formation energy of −0.605 eV per atom and 20.5 Å³ per atom, and is listed with 8 atoms in its primitive cell. On its own mesh of k-points, that structure's gap is zero in r²SCAN.", "The relaxed crystal is itself among the listed phases, one built by analogy with a form of LaYIn₆.", "No moments survive from a start with parallel spins."]}, "run_times": {"relaxation_and_ground_state": ["The learned potential PET-MAD, first guess at the structure, which DFT may not use (8 atoms): 7 s on 4 vCPUs (AMD EPYC).", "r²SCAN single point, 4 runs (8 atoms): from 4 s (64 k-points, spin-polarised) to 20 s (512 k-points) on 4 vCPUs, summing to 50 s.", "r²SCAN relaxation (8 atoms, 216 k-points, 4 steps): 21 s on 4 vCPUs (Intel Xeon).", "r²SCAN single point with band energies (8 atoms, 294 k-points, bands at 144 k-points): 10 s on 4 vCPUs (AMD EPYC).", "Together these used 5.9 vCPU-minutes."]}}